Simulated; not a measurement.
{"film": "amorphous InGaZnO₄", "defect": "one added H", "series": "Added H atoms in amorphous InGaZnO₄, from site to site", "method": "Plane-wave PAW DFT in our DFT code, at the one k-point (¼, ¼, ¼) and at the film's own fixed lattice. r²SCAN found the structures, with the middle of a smooth cutoff at 330 eV in the searches and then at 540 eV. HSE06, DD-PBE0 and HISS are single points at those structures, at 510 eV. DD-PBE0 has 1/ε∞ = 0.276 of exact exchange, by the film's calculated ε∞, and HISS is a double range-separated hybrid. An even number of electrons was relaxed without spin, and then tested for a lower magnetic state in r²SCAN, but in the hybrids only at saddles with a narrow gap. \"HSE06, relaxed\" is no single point, but has each structure converged again in HSE06. At each charge DFT relaxed starting structures about the site, and for a full shell that stayed there a learned potential proposed more. The lowest form at the site was taken, which needn't be the lowest in the cell. Where hops were searched, it then settled, step by step, into any lower minimum that it reaches with its electrons kept, either over less than 0.2 eV or, if that minimum is no hop away, by a way no higher than its lowest hop. Values are for the settled form unless they say otherwise. H was searched throughout one sphere, of radius 3.5 Å about an O, so its forms lie at different places. At +1 it's a hydroxyl. At −1 it was searched as H⁻ on metal, and separately as a hydroxyl beside two electrons that metals trap within 4.2 Å of the H, and a level takes the lower of those in each method unless it says otherwise. That second search mostly began by drawing two metals together as the O between them made way. It had no learned potential, hops or settling, so how fast its form arises is unknown, and charge 0 wasn't started from it. A hop moves an O or H by over 1.5 Å to another site, or changes what an H is bonded to. It keeps any trapped electrons at every minimum and saddle on its way, and in r²SCAN has a barrier back of at least 0.15 eV. Its barrier is r²SCAN's highest saddle over the start, with no zero-point energy or correction for images. Where it has several, those within 0.1 eV of that one were tested too, and some lower ones, as where its prefactor is large. Its rate adds the waiting time over any of them that lengthens the wait by a quarter or more in some method. An untested one may still be the slowest. A rate is along that one way, and counts no time in any minimum but the start. A hop's end may fall further. A single hop may be undone, so these aren't the activation energies of diffusion. Climbing-image nudged elastic bands (NEBs) ran towards the likeliest neighbouring minima. A saddle was sought at each hump, and any that converged was relaxed down both sides, until saddles, or NEBs with no hump, joined the two ends, or a few rounds had run. The lowest hops found are given, with each sort of end in turn. Rates are from harmonic transition-state theory with quantum modes and no thermal expansion, times Skodje and Truhlar's tunnelling factor for a parabolic barrier. A prefactor is one saddle's rate divided by exp(−barrier/kT), so it includes the zero-point energy, which the barrier leaves out. Every method's rate has r²SCAN's prefactor, in which any other mode within 15 cm⁻¹ of zero counts as 15. The modes are the whole cell's, at the lower cutoff. Structures and charges are r²SCAN's. In, Ga and Zn count as bonded to O within 2.65, 2.35 and 2.5 Å, and to H within 2.45, 2.2 and 2.25. A bond to O is broken or made if it passes that by 0.15 Å on both sides. Coordinates are in Å from the O, the vacant site, the H or the middle of two H.", "film's_making": "The film is modelled by 8 cubic, periodic and stoichiometric cells of 168 atoms, with no surface and no hydrogen of their own. A learned potential cooled each from a melt, at 10 K/ps from 1,900 to 700 K, at no pressure. r²SCAN relaxed the cells to zero pressure, though a cube keeps a shear stress of about 1 GPa, and aged them: it put a vacancy (neutral, and +2) or a proton at each O, or a hydride beside each metal atom, relaxed, undid that and relaxed again, and kept any form that was over 0.04 eV lower with no O–O or metal–metal bond. A wider search can still find lower ones. A sputtered or ALD film isn't made so, and its structure may differ.", "known_errors": "At 34 sites r²SCAN's search was repeated with twice the effort and another seed. Of their 50 lowest barriers, 37 stayed within 0.05 eV. The rest moved by a median of 24%, and three several-fold, mostly as the defect began in another form. At the full cutoff and with opposite finite differences, 12 hops' r²SCAN prefactors moved by 0.08 of a decade (root mean square; 20%), but the harmonic approximation itself wasn't tested. Converged again in cells eight times as large, in r²SCAN at the lower cutoff, 61 barriers moved by 0.10 eV (root mean square; 12% of their mean), and most where the defect rearranges the film widely. Nine more had saddles whose filled level lay over r²SCAN's conduction edge or within 0.3 eV of it, and at least four of those ionised. Even with their electrons kept at the defect, the nine fell by 25% on average (17% in HSE06 at those structures), and two by over 75%. At the same structures, 31 r²SCAN barriers differed in VASP by 0.05 eV (root mean square; 6%). Against the RPA at the same structures, 36 barriers of defects with H were on average 12% lower in r²SCAN, and 7 to 8% in HSE06 and DD-PBE0, while HISS's scattered by 12%. For 24 of bare vacancies, the root mean square difference was 5% in HSE06 and DD-PBE0, 10% in r²SCAN and 14% in HISS. ", "lab_check": "We found no measurement of single hops in a film, or of H⁻'s, so only H⁺'s long-range diffusion was tested. For H⁺ in crystalline In₂O₃, HSE06's diffusivity at 450 °C was 6 times the measured one, within our bar of 30 times, but its activation energy was 44% (0.21 eV) too high, which misses our bar of 25%. In amorphous InGaZnO₄, HSE06's diffusivity (a geometric mean of eight cells) was off from four measured ones by a factor of 12 (from the logarithms' root mean square), within the bar of 30, being about 12 times too low at 100 °C and 19 times too high at 400. Its activation energy was 54% (0.44 eV) over the slope through those four, which misses the bar of 25%, and the other methods' were 46 to 68% over. The search was widened after the first comparison, in which HSE06 had a factor of 14 and 61%. The four are from one study, by way of a later paper's figure, of films rich in H whose ratio we took to be 1:1:1, and don't lie on one line: deuterium's slope up to 200 °C is 0.89 eV, and H's from 300 °C is 1.29. In crystalline ZnO, where we set no bar as measured slopes disagree, HSE06's diffusivity at 300 °C was about 85 times two measured ones, which traps may lower. Models of films' anneals and transistors' drift that were built on like calculations have missed their tests against measurements.", "cell": {"atoms": "In24 Ga24 Zn24 O96", "side_Å": 12.92, "film's_density_g/cm³": 5.84}, "site": "cell 3, site 109, an O that was chosen at random, apart from its cell's others", "charges": [{"charge": "+1", "start": {"hydrogen_is": "a hydroxyl", "hydrogen": [{"nearest_O_Å": 0.97, "next_O_Å": 2.12, "between_those_O_Å": 2.92, "nearest_O's_metals": "Zn at 2.03 Å (5 O), In at 2.19 Å (6 O)", "Bader_charge_e": 0.58}]}, "search": "35 relaxations at neighbouring places, 53 NEBs and 51 saddles", "hops": [{"hop": "the proton moves to another O", "saddles_on_the_way": 3, "H_moves_Å": [3.56], "film's_change": {"furthest_move": "Ga by 1.01 Å", "move_over_0.5_Å": "1 Ga, 2 O and 1 Zn", "bonds_broken": "2 Ga–O and 2 Zn–O", "bonds_made": "1 In–O, 2 Ga–O and 1 Zn–O"}, "saddle": {"its_unstable_mode_moves_most": "H", "hydrogen": [{"nearest_O_Å": 1.212, "next_O_Å": 1.27, "between_those_O_Å": 2.44, "nearest_O's_metals": "Ga at 1.85 Å (4 O), Zn at 2.23 Å (5 O), In at 2.37 Å (6 O)", "Bader_charge_e": 0.59}], "atoms_within_3.5_Å_of_the_moving_H_xyz": "H 0.00 0.00 0.00; O -1.12 -0.47 -0.02; O 1.11 0.42 -0.45; In -0.15 -0.13 -2.17; Ga 1.35 1.81 0.75; Zn -0.21 -2.48 0.33; Ga -2.44 0.69 0.55; O 1.60 -1.97 0.82; O 1.14 0.81 2.35; O 0.58 -2.05 -1.88; Zn 2.26 -1.67 -1.04; O 0.17 3.04 0.06; Ga 2.10 -0.77 2.07; O -1.71 1.51 2.02; O -0.95 1.74 -2.36", "imaginary_wavenumber_cm⁻¹": 1034}, "end": {"hydrogen_is": "a hydroxyl", "hydrogen": [{"nearest_O_Å": 0.973, "next_O_Å": 2.46, "between_those_O_Å": 3.41, "nearest_O's_metals": "Ga at 1.87 Å (4 O), In at 2.36 Å (6 O)", "Bader_charge_e": 0.57}]}, "end_over_the_start_eV": {"r²SCAN": 0.66, "HSE06": 0.65, "DD-PBE0": 0.65, "HISS": 0.63, "HSE06, relaxed": 0.65}, "barrier_eV": {"r²SCAN": 1.11, "HSE06": 1.08, "DD-PBE0": 1.1, "HISS": 1.13, "HSE06, relaxed": 1.08}, "barrier's_range_across_methods": {"eV": 0.05, "percent_of_their_mean": 4}, "zero-point_change_eV": -0.08, "rates": {"100 °C": {"prefactor_THz": 43.0, "log10_of_the_rate_per_second": {"r²SCAN": -1.3, "HSE06": -1.0, "DD-PBE0": -1.2, "HISS": -1.6, "HSE06, relaxed": -1.0}, "range_in_decades": 0.6, "H's_rate_over_D's": 5.1}, "250 °C": {"prefactor_THz": 13.0, "log10_of_the_rate_per_second": {"r²SCAN": 2.4, "HSE06": 2.7, "DD-PBE0": 2.5, "HISS": 2.2, "HSE06, relaxed": 2.7}, "range_in_decades": 0.5, "H's_rate_over_D's": 3.1}, "400 °C": {"prefactor_THz": 7.0, "log10_of_the_rate_per_second": {"r²SCAN": 4.5, "HSE06": 4.8, "DD-PBE0": 4.6, "HISS": 4.4, "HSE06, relaxed": 4.7}, "range_in_decades": 0.4, "H's_rate_over_D's": 2.4}}}, {"hop": "the proton moves to another O", "saddles_on_the_way": 3, "at_the_highest": "H turns on its O", "H_moves_Å": [4.62], "film's_change": {"furthest_move": "Ga by 1.04 Å", "move_over_0.5_Å": "1 Ga and 2 O", "bonds_broken": "2 Ga–O", "bonds_made": "1 In–O and 2 Ga–O"}, "saddle": {"its_unstable_mode_moves_most": "H", "hydrogen": [{"nearest_O_Å": 0.96, "next_O_Å": 2.21, "between_those_O_Å": 2.89, "nearest_O's_metals": "Ga at 1.86 Å (4 O), Zn at 1.99 Å (5 O)", "Bader_charge_e": 0.53}], "atoms_within_3.5_Å_of_the_moving_H_xyz": "H 0.00 0.00 0.00; O -0.36 -0.28 0.84; Zn 0.58 0.33 -1.82; O -0.25 1.97 -0.96; Ga 0.38 1.01 1.96; Zn -2.10 -0.87 0.08; O -1.21 -0.45 -1.96; O 1.55 -1.35 -1.30; Zn 2.79 -0.35 0.26; O 2.10 1.32 1.41; O -0.66 2.52 1.98; In -2.06 1.49 -2.10; Ga -0.33 3.35 0.30; Ga 0.76 -3.07 -1.37; O -2.15 -2.01 1.82; O 2.60 -1.57 1.74", "imaginary_wavenumber_cm⁻¹": 599}, "end": {"hydrogen_is": "a hydroxyl", "hydrogen": [{"nearest_O_Å": 0.974, "next_O_Å": 2.32, "between_those_O_Å": 3.21, "nearest_O's_metals": "Ga at 1.88 Å (4 O), Zn at 2.09 Å (5 O), Zn at 2.25 Å (5 O)", "Bader_charge_e": 0.6}]}, "end_over_the_start_eV": {"r²SCAN": 0.32, "HSE06": 0.31, "DD-PBE0": 0.31, "HISS": 0.28, "HSE06, relaxed": 0.32}, "barrier_eV": {"r²SCAN": 1.12, "HSE06": 1.15, "DD-PBE0": 1.15, "HISS": 1.14, "HSE06, relaxed": 1.15}, "barrier's_range_across_methods": {"eV": 0.03, "percent_of_their_mean": 3}, "zero-point_change_eV": 0.0, "rates": {"100 °C": {"prefactor_THz": 5.0, "log10_of_the_rate_per_second": {"r²SCAN": -2.5, "HSE06": -2.8, "DD-PBE0": -2.8, "HISS": -2.7, "HSE06, relaxed": -2.9}, "range_in_decades": 0.4, "H's_rate_over_D's": 1.6}, "250 °C": {"prefactor_THz": 4.8, "log10_of_the_rate_per_second": {"r²SCAN": 1.9, "HSE06": 1.6, "DD-PBE0": 1.6, "HISS": 1.7, "HSE06, relaxed": 1.6}, "range_in_decades": 0.3, "H's_rate_over_D's": 1.4}, "400 °C": {"prefactor_THz": 4.8, "log10_of_the_rate_per_second": {"r²SCAN": 4.3, "HSE06": 4.1, "DD-PBE0": 4.1, "HISS": 4.1, "HSE06, relaxed": 4.1}, "range_in_decades": 0.2, "H's_rate_over_D's": 1.4}}}, {"hop": "the proton moves to another O", "saddles_on_the_way": 2, "H_moves_Å": [2.62], "film's_change": {"furthest_move": "Ga by 1.02 Å", "move_over_0.5_Å": "1 Ga and 3 O", "bonds_broken": "1 In–O and 2 Ga–O", "bonds_made": "1 In–O and 2 Ga–O"}, "saddle": {"its_unstable_mode_moves_most": "H", "hydrogen": [{"nearest_O_Å": 1.209, "next_O_Å": 1.31, "between_those_O_Å": 2.51, "nearest_O's_metals": "Ga at 1.87 Å (4 O), In at 2.25 Å (5 O), In at 2.35 Å (5 O)", "Bader_charge_e": 0.61}], "atoms_within_3.5_Å_of_the_moving_H_xyz": "H 0.00 0.00 0.00; O 0.32 1.06 0.48; O -0.28 -1.08 -0.68; Ga -1.28 1.44 1.38; In 1.77 1.16 -1.23; Ga 1.29 -1.94 -1.05; O -2.38 0.07 1.00; O 0.11 -1.14 2.54; In -1.69 -1.79 1.57; O 2.68 -0.68 -1.06; O 0.36 1.61 -2.54; O 2.92 0.08 1.57; In 2.06 1.89 1.82; In -1.84 -1.87 -2.08", "imaginary_wavenumber_cm⁻¹": 1110}, "end": {"hydrogen_is": "a hydroxyl", "hydrogen": [{"nearest_O_Å": 0.996, "next_O_Å": 1.68, "between_those_O_Å": 2.62, "nearest_O's_metals": "Ga at 1.84 Å (4 O), In at 2.16 Å (6 O)", "Bader_charge_e": 0.64}]}, "end_over_the_start_eV": {"r²SCAN": 0.63, "HSE06": 0.56, "DD-PBE0": 0.55, "HISS": 0.49, "HSE06, relaxed": 0.57}, "barrier_eV": {"r²SCAN": 1.52, "HSE06": 1.59, "DD-PBE0": 1.61, "HISS": 1.69, "HSE06, relaxed": 1.59}, "barrier's_range_across_methods": {"eV": 0.16, "percent_of_their_mean": 10}, "zero-point_change_eV": -0.11, "rates": {"100 °C": {"prefactor_THz": 180.0, "log10_of_the_rate_per_second": {"r²SCAN": -6.3, "HSE06": -7.2, "DD-PBE0": -7.5, "HISS": -8.5, "HSE06, relaxed": -7.3}, "range_in_decades": 2.2, "H's_rate_over_D's": 6.2}, "250 °C": {"prefactor_THz": 42.0, "log10_of_the_rate_per_second": {"r²SCAN": -1.1, "HSE06": -1.7, "DD-PBE0": -1.9, "HISS": -2.6, "HSE06, relaxed": -1.7}, "range_in_decades": 1.6, "H's_rate_over_D's": 3.4}, "400 °C": {"prefactor_THz": 21.0, "log10_of_the_rate_per_second": {"r²SCAN": 1.9, "HSE06": 1.4, "DD-PBE0": 1.2, "HISS": 0.7, "HSE06, relaxed": 1.4}, "range_in_decades": 1.2, "H's_rate_over_D's": 2.6}}}], "notes": ["The search ended while the defect was still finding lower forms, so few of this one's hops were tried."]}, {"charge": "−1", "start": {"hydrogen_is": "H on metal", "hydrogen": [{"nearest_O_Å": 2.413, "its_metals": "Zn at 1.78 Å (4 O), Ga at 1.80 Å (4 O), In at 2.08 Å (5 O)", "Bader_charge_e": -0.52}]}, "search": "22 relaxations at neighbouring places, 14 NEBs and 23 saddles", "ionising": "It can give electrons to the conduction band, as it becomes a hydroxyl. In r²SCAN the lowest such way found has its top 0.99 eV over the start. That is only an upper bound, and has no rate, since the band lies well over its true edge at this k-point.", "hops": [{"hop": "H moves among the metals", "saddles_on_the_way": 1, "H_moves_Å": [2.66], "film's_change": {"furthest_move": "O by 1.94 Å", "move_over_0.5_Å": "3 O, 1 Zn and 1 Ga", "bonds_broken": "1 In–O", "bonds_made": "1 In–O and 1 Zn–O"}, "saddle": {"its_unstable_mode_moves_most": "O", "hydrogen": [{"nearest_O_Å": 2.414, "its_metals": "Zn at 1.83 Å (4 O), In at 1.87 Å (5 O)", "Bader_charge_e": -0.46}], "moving_O's_metals": "Zn at 1.88 Å (4 O), Zn at 1.96 Å (4 O), In at 2.05 Å (6 O)", "atoms_within_3.5_Å_of_the_moving_O_xyz": "O 0.00 0.00 0.00; Zn 1.16 -0.07 1.48; Zn 0.59 0.30 -1.84; In -1.80 -0.08 0.99; H 1.39 -1.33 -1.73; O -0.30 -0.61 2.68; O -1.02 -0.57 -2.67; O 2.37 1.12 -1.36; O -1.57 2.05 1.58; In 1.55 -2.62 -0.38; O -2.28 -2.14 0.66; O 2.39 1.50 1.62; O 2.69 -1.39 1.29; O -3.24 0.41 -0.56; Zn -2.33 0.77 -2.42", "imaginary_wavenumber_cm⁻¹": 85}, "end": {"hydrogen_is": "H on metal", "hydrogen": [{"nearest_O_Å": 2.477, "its_metals": "In at 1.79 Å (5 O), Zn at 1.81 Å (4 O)", "Bader_charge_e": -0.42}]}, "end_over_the_start_eV": {"r²SCAN": -0.39, "HSE06": -0.42, "DD-PBE0": -0.42, "HISS": -0.39, "HSE06, relaxed": -0.42}, "barrier_eV": {"r²SCAN": 0.31, "HSE06": 0.23, "DD-PBE0": 0.23, "HISS": 0.19, "HSE06, relaxed": 0.23}, "barrier's_range_across_methods": {"eV": 0.12, "percent_of_their_mean": 50}, "zero-point_change_eV": 0.0, "rates": {"100 °C": {"prefactor_THz": 4.3, "log10_of_the_rate_per_second": {"r²SCAN": 8.5, "HSE06": 9.5, "DD-PBE0": 9.6, "HISS": 10.1, "HSE06, relaxed": 9.5}, "range_in_decades": 1.6, "H's_rate_over_D's": 1.1}, "250 °C": {"prefactor_THz": 4.5, "log10_of_the_rate_per_second": {"r²SCAN": 9.7, "HSE06": 10.4, "DD-PBE0": 10.5, "HISS": 10.9, "HSE06, relaxed": 10.4}, "range_in_decades": 1.1, "H's_rate_over_D's": 1.1}, "400 °C": {"prefactor_THz": 4.6, "log10_of_the_rate_per_second": {"r²SCAN": 10.4, "HSE06": 10.9, "DD-PBE0": 11.0, "HISS": 11.3, "HSE06, relaxed": 10.9}, "range_in_decades": 0.9, "H's_rate_over_D's": 1.1}}}, {"hop": "H moves among the metals", "saddles_on_the_way": 1, "H_moves_Å": [3.5], "film's_change": {"furthest_move": "O by 1.03 Å", "move_over_0.5_Å": "3 O", "bonds_broken": "1 Ga–O and 1 Zn–O", "bonds_made": "1 In–O"}, "saddle": {"its_unstable_mode_moves_most": "H", "hydrogen": [{"nearest_O_Å": 2.224, "its_metals": "Ga at 1.59 Å (4 O), In at 2.43 Å (6 O)", "Bader_charge_e": -0.4}], "atoms_within_3.5_Å_of_the_moving_H_xyz": "H 0.00 0.00 0.00; Ga 0.44 -1.13 1.03; O -1.43 1.60 0.58; O 1.74 0.58 1.51; In 2.35 0.33 -0.52; O -0.92 -2.26 0.24; Zn 0.35 2.05 1.31; O 1.15 -0.81 -2.04; Zn -2.38 0.87 -0.89; O 2.03 -1.89 0.23; O 1.49 2.40 -0.55; Zn -1.40 -2.01 -1.76; O 0.40 -1.54 2.84; O -2.97 -0.98 -1.10; In -2.82 -1.76 0.94; In 0.04 0.19 -3.45", "imaginary_wavenumber_cm⁻¹": 69}, "end": {"hydrogen_is": "H on metal", "hydrogen": [{"nearest_O_Å": 2.429, "its_metals": "Zn at 1.87 Å (4 O), Zn at 1.89 Å (4 O), In at 1.95 Å (5 O)", "Bader_charge_e": -0.47}]}, "end_over_the_start_eV": {"r²SCAN": 0.05, "HSE06": 0.03, "DD-PBE0": 0.02, "HISS": -0.02, "HSE06, relaxed": 0.03}, "barrier_eV": {"r²SCAN": 0.9, "HSE06": 0.91, "DD-PBE0": 0.93, "HISS": 0.97, "HSE06, relaxed": 0.92}, "barrier's_range_across_methods": {"eV": 0.08, "percent_of_their_mean": 8}, "zero-point_change_eV": -0.01, "rates": {"100 °C": {"prefactor_THz": 2.4, "log10_of_the_rate_per_second": {"r²SCAN": 0.3, "HSE06": 0.0, "DD-PBE0": -0.1, "HISS": -0.8, "HSE06, relaxed": 0.0}, "range_in_decades": 1.0, "H's_rate_over_D's": 1.0}, "250 °C": {"prefactor_THz": 2.4, "log10_of_the_rate_per_second": {"r²SCAN": 3.7, "HSE06": 3.6, "DD-PBE0": 3.5, "HISS": 3.0, "HSE06, relaxed": 3.5}, "range_in_decades": 0.7, "H's_rate_over_D's": 1.0}, "400 °C": {"prefactor_THz": 2.4, "log10_of_the_rate_per_second": {"r²SCAN": 5.7, "HSE06": 5.5, "DD-PBE0": 5.4, "HISS": 5.1, "HSE06, relaxed": 5.5}, "range_in_decades": 0.6, "H's_rate_over_D's": 1.0}}}]}], "note_on_the_runs": "A run of rough relaxations has up to four, with the time of all and the steps of the longest.", "run_times": ["rough r²SCAN relaxations of a search, in our DFT code, 7 runs (169 atoms): 134 to 545 s each on 4 vCPUs (AMD EPYC).", "rough r²SCAN relaxations of a search, in our DFT code, 10 runs (169 atoms): 93 to 391 s each on 8 vCPUs (AMD EPYC).", "rough r²SCAN bands, with their saddles and descents, in our DFT code, 67 runs (169 atoms): 88 to 2,525 s each on 8 vCPUs (AMD EPYC, Intel Xeon).", "r²SCAN saddle search and single point, in our DFT code, 6 runs (169 atoms): 196 to 531 s each on 8 vCPUs (AMD EPYC).", "single points in HSE06, DD-PBE0, HISS, with the search for lower states, in our DFT code, 5 runs (169 atoms): 39 to 47 s each on one H100.", "HSE06 saddle search and single point, in our DFT code, 2 runs (169 atoms): 28 to 29 s each on one H100.", "r²SCAN relaxation and single point, in our DFT code, 5 runs (169 atoms): 162 to 338 s each on 8 vCPUs (AMD EPYC).", "HSE06 relaxation and single point, in our DFT code, 2 runs (169 atoms): 24 to 25 s each on one H100.", "the whole cell's rough r²SCAN force constants, by finite differences, in our DFT code, 3 runs (169 atoms): 185 to 219 s each on one H100.", "single points in HSE06, DD-PBE0, HISS, with the search for lower states, in our DFT code, 5 runs (169 atoms): 37 to 49 s each on one H200.", "HSE06 saddle search and single point, in our DFT code, 3 runs (169 atoms): 24 to 30 s each on one H200.", "HSE06 relaxation and single point, in our DFT code, 3 runs (169 atoms): 21 to 22 s each on one H200.", "the whole cell's rough r²SCAN force constants, by finite differences, in our DFT code, 4 runs (169 atoms): 184 to 192 s each on one H200."]}